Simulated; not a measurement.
{"formula": "Ca6MgAu2", "space_group": "Immm", "property": "Bader charges", "method": {"name": "r²SCAN, with Bader's analysis of the density", "program": "our DFT code", "known_error": "In our tests on over 100 crystals, our DFT code's and VASP's mean charges of an element differed by 0.01 e in the median, and by about 0.3 e at most, in perchlorates, where our DFT code's match a calculation with all the electrons."}, "notes": ["Sites are numbered by element in the order of the structure's list, and are given only where an element's atoms differ by 0.05 e or more.", "A Bader charge is not an oxidation state: in a salt it's usually smaller, and in an alloy it also counts how the atoms share the space.", "Our own script averages the atoms' charges, and gives any maximum of the density on a bond between two like atoms of a non-metal or metalloid to those atoms.", "Electrons between the atoms, as in an electride, count as an atom's unless the density has a maximum there.", "The values leave out spin–orbit coupling."], "values": {"mean_charges_e": {"Ca": 1.17, "Mg": -1.79, "Au": -2.61}, "charges_of_unlike_sites_e": {"Ca1": 1.07, "Ca2": 1.19, "Ca3": 1.24, "Mg1": -0.33, "Mg2": -3.26, "Au1": -2.79, "Au2": -2.43}, "mean_basin_volumes_Å3": {"Ca": 20.0, "Mg": 59.9, "Au": 52.9}}, "structure": {"cell": {"a": 9.874, "b": 10.077, "c": 11.489}, "sites": [["Ca", "8l", 0, 0.1975, 0.2457], ["Ca", "8m", 0.3184, 0, 0.3429], ["Ca", "8n", 0.2963, 0.1794, 0], ["Mg", "2a", 0, 0, 0], ["Mg", "2c", 0.5, 0.5, 0], ["Au", "4g", 0, 0.2954, 0], ["Au", "4j", 0.5, 0, 0.1348]], "relaxed_in": "r²SCAN", "starting_structure": "a calculated one from the Alexandria database"}, "ground_state": {"method": "r²SCAN", "program": "our DFT code", "energy_above_hull_meV_per_atom": 22, "magnetic_order": "none"}, "run_times": {"this_property": ["Our DFT code, r²SCAN single point with Bader charges (18 atoms, 192 k-points): 36 s on 16 vCPUs (AMD EPYC)."]}}